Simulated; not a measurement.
{"formula": "Na2ZnBr4", "space_group": "Pnma", "property": "orbital make-up of the electronic states", "method": {"name": "r²SCAN+rVV10, with Löwdin's projections of the states", "program": "our DFT code", "known_error": "In our tests on 61 crystals, our DFT code and VASP agreed within 0.05 eV on a centre and 1 point on a share nine times in ten, but another choice of orbitals often changes a share by 10 to 60% of itself, and typically moves a centre by 0.1 eV, or by 0.3 for an early metal's d and 0.7 for a metal's p."}, "notes": ["Our DFT code projects the states on free atoms' orbitals, made orthogonal by Löwdin's method, and our own script averages over energy, so counts and shares are approximate.", "A shell's centre is the mean energy of the middle 80% of its filled states, over all its element's atoms, and its marks are the means around their 10% and 90% points. Its count includes its share of the bonds, so a formally empty shell has one too.", "In our tests against measurement (in arXiv:1505.05245 and arXiv:2007.11150), r²SCAN put the d states of Zn and Cd 1.6 to 3.2 eV too high.", "Energies are from the valence-band top, and states are counted down to −17 eV. A shell may have gaps between its marks, so its centre is a mean and needn't be a level. Weight in a distant band can pull a mark far out, and the centre too.", "The shares of the highest filled and the lowest empty state are means over any states that are degenerate with them. Those within 0.3 eV can differ, since a flatter band nearby can outweigh that state.", "These states are calculated without spin–orbit coupling, which would split Br 4p.", "The remaining notes are on the crystal's structure and ground state.", "The gap of a halide in r²SCAN+rVV10 is typically 25 to 35% too narrow, by our tests."], "caution": "Some of these results are doubtful; see the notes after them.", "values": {"filled_shells": {"Zn 3d": {"electrons_per_atom": 10.0, "centre_eV": -5.16, "lower_mark_eV": -5.3, "upper_mark_eV": -4.6}, "Br 4p": {"electrons_per_atom": 5.7, "centre_eV": -1.07, "lower_mark_eV": -2.7, "upper_mark_eV": -0.3}}, "shares_within_0.3_eV_of_the_valence_band_top_percent": {"Br 4p": 97, "Zn 3d": 2, "the rest": 1}, "shares_within_0.3_eV_of_the_conduction_band_bottom_percent": {"Br 4p": 13, "the rest": 87}, "shares_of_the_highest_filled_state_percent": {"Br 4p": 97, "Zn 3d": 3}, "shares_of_the_lowest_empty_state_percent": {"Br 4p": 10, "the rest": 90}}, "structure": {"cell": {"a": 14.264, "b": 8.386, "c": 6.713}, "sites": [["Na", "4a", 0, 0, 0], ["Na", "4c", 0.2323, 0.25, 0.4897], ["Zn", "4c", 0.4101, 0.25, 0.9033], ["Br", "4c", 0.0671, 0.25, 0.7378], ["Br", "4c", 0.4094, 0.25, 0.258], ["Br", "8d", 0.1671, 0.5216, 0.254]], "relaxed_in": "r²SCAN+rVV10", "starting_structure": "a measured one from the Crystallography Open Database"}, "ground_state": {"method": "r²SCAN+rVV10", "program": "our DFT code", "energy_above_hull_meV_per_atom": 0, "magnetic_order": "none"}, "notes_on_the_results": {"notes": ["The rest of the states lies in shells that aren't named, such as most elements' outer s, or in no orbital, as between the atoms. At the conduction-band bottom it is so large that the named shells are a poor description. Most metals' empty p shells aren't projected on, so their neighbours' counts and shares take in part of that weight.", "The remaining notes are on the crystal's structure and ground state.", "Learned potentials relaxed some other structures of this formula and put them higher, and DFT didn't calculate them, so one may still be lower."]}, "run_times": {"this_property": ["Our DFT code, r²SCAN+rVV10 single point with density of states (28 atoms, 36 k-points, 252-point k-mesh for the density of states): 65 s on 16 vCPUs (AMD EPYC)."]}}